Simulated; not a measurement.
{"formula": "PdAgAu14", "space_group": "Amm2", "property": "Bader charges", "method": {"name": "r²SCAN, with Bader's analysis of the density", "program": "our DFT code", "known_error": "In our tests on over 100 crystals, our DFT code's and VASP's mean charges of an element differed by 0.01 e in the median, and by about 0.3 e at most, in perchlorates, where our DFT code's match a calculation with all the electrons."}, "notes": ["Sites are numbered by element in the order of the structure's list, and are given only where an element's atoms differ by 0.05 e or more.", "A Bader charge is not an oxidation state: in a salt it's usually smaller, and in an alloy it also counts how the atoms share the space.", "Our own script averages the atoms' charges, and gives any maximum of the density on a bond between two like atoms of a non-metal or metalloid to those atoms.", "Electrons between the atoms, as in an electride, count as an atom's unless the density has a maximum there.", "The values leave out spin–orbit coupling."], "values": {"mean_charges_e": {"Pd": 0.03, "Ag": 0.29, "Au": -0.02}, "charges_of_unlike_sites_e": {"Au1": -0.01, "Au2": -0.01, "Au3": -0.01, "Au4": -0.01, "Au5": -0.07, "Au6": 0.0, "Au7": -0.03}, "mean_basin_volumes_Å3": {"Pd": 15.9, "Ag": 15.2, "Au": 17.6}}, "structure": {"cell": {"a": 9.597, "b": 5.827, "c": 9.933}, "sites": [["Pd", "2a", 0, 0, 0], ["Ag", "2a", 0, 0, 0.5005], ["Au", "2b", 0.5, 0, 0.3418], ["Au", "2b", 0.5, 0, 0.8419], ["Au", "4c", 0.2462, 0, 0.1702], ["Au", "4c", 0.2488, 0, 0.6704], ["Au", "4d", 0, 0.2493, 0.7504], ["Au", "4e", 0.5, 0.2497, 0.0919], ["Au", "8f", 0.2471, 0.2491, 0.9214]], "relaxed_in": "r²SCAN", "starting_structure": "a calculated one from the Alexandria database"}, "ground_state": {"method": "r²SCAN", "program": "our DFT code", "energy_above_hull_meV_per_atom": 11, "magnetic_order": "none"}, "run_times": {"this_property": ["Our DFT code, r²SCAN single point with Bader charges (16 atoms, 864 k-points): 2.1 min on 16 vCPUs (Intel Xeon)."]}}